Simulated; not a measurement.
{"formula": "Ba2Zn3Sb2O2", "space_group": "I4/mmm", "property": "electronic permittivity and Born charges", "method": {"name": "HSE06 perturbation theory, with the ions held, on the structure from r²SCAN", "program": "dft", "known_error": "In our tests of HSE06 on 19 crystals without moments, the electronic permittivity was typically 2% from the measured one, and at worst 35% too low."}, "notes": ["HSE06, or a U, can also open a gap in a crystal that is really a metal, and an insulator's response then doesn't apply to it.", "The indices and the reflectance, at normal incidence, hold well below the gap and above the vibrations, and the polarisability is by Clausius and Mossotti's relation. A single permittivity is a mean over directions, and the single index and the reflectance follow from the mean electronic permittivity. The principal indices are listed lowest first, and the birefringence is their spread.", "Tensors have x along a and y in the plane of a and b, and a Born tensor is that of the atom at its site's listed position, with a row for each direction of the field. An element's sites are numbered in the structure's order.", "The structure's stability wasn't tested in HSE06.", "The remaining notes are on the crystal's structure and ground state.", "The ground state's two gaps alone don't show whether spin–orbit coupling has inverted the bands."], "caution": "Some of these results are doubtful; see the notes after them.", "structure": {"cell": {"a": 4.298, "c": 20.866}, "sites": [["Ba", "4e", 0, 0, 0.4174], ["Zn", "2a", 0, 0, 0], ["Zn", "4d", 0, 0.5, 0.25], ["Sb", "4e", 0, 0, 0.171], ["O", "4c", 0, 0.5, 0]], "relaxed_in": "r²SCAN", "starting_structure": "a calculated one from the Alexandria database"}, "values": {"electronic_permittivity": 9.64, "refractive_index": 3.11, "principal_refractive_indices": [2.924, 3.192, 3.192], "birefringence": 0.267, "reflectance_below_the_gap": 0.263, "electronic_polarisability_Å3_per_formula_unit": 34.2, "electronic_permittivity_tensor": [[10.2, 0, 0], [0, 10.2, 0], [0, 0, 8.55]], "born_charges_e": [{"site": "Ba", "mean": 2.92, "tensor": [[2.47, 0, 0], [0, 2.47, 0], [0, 0, 3.82]]}, {"site": "Zn1", "mean": 2.88, "tensor": [[2.7, 0, 0], [0, 2.7, 0], [0, 0, 3.24]]}, {"site": "Zn2", "mean": 1.65, "tensor": [[2.14, 0, 0], [0, 2.14, 0], [0, 0, 0.66]]}, {"site": "Sb", "mean": -2.81, "tensor": [[-3.06, 0, 0], [0, -3.06, 0], [0, 0, -2.29]]}, {"site": "O", "mean": -3.2, "tensor": [[-2.72, 0, 0], [0, -3.08, 0], [0, 0, -3.81]]}]}, "ground_state": {"method": "r²SCAN", "program": "dft", "energy_above_hull_meV_per_atom": 65, "magnetic_order": "none"}, "notes_on_the_results": {"notes": ["The crystal has no gap in r²SCAN, and a separate run found one of 0.31 eV in HSE06. Band gap in HSE06, with spin–orbit coupling: 0.05 eV, against 0.31 eV without it. With it the least direct gap is 0.12 eV.", "Where the gap without exact exchange is narrow or closed, as it is here, HSE06's electronic permittivity can be far off.", "The remaining notes are on the crystal's structure and ground state.", "The ground state's bands, in r²SCAN, touch or overlap only slightly, and that functional can close a real gap."]}, "run_times": {"this_property": ["HSE06 single point (9 atoms, 75 k-points): 25 s on 16 vCPUs (Intel Xeon).", "HSE06 DFPT permittivity and Born charges with their ground state (9 atoms, 75 k-points, 8×8×8 non-uniform k-mesh for the field's response in a reduced basis, 3×3×3 k-mesh for the exact exchange in that response): 24 min on 32 vCPUs (Intel Xeon).", "Together these used 13 vCPU-hours."]}}